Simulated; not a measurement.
{"formula": "Fe", "space_group": "P6_3/mmc", "property": "phonon-limited electrical resistivity", "method": {"name": "An attempt at harmonic phonons and their coupling to each spin's electrons by linear response in PBEsol, without spin–orbit coupling", "program": "dft", "known_error": "It leaves out magnons and disorder of the spins, and in our tests it gave 0.24 to 0.79 times the measured resistivities of seven magnets that are ordered at 300 K, and Fe's current a polarisation of 21%, against 77% measured in a film (arXiv:2412.20531)."}, "notes": ["It's in PBEsol since the DFT code's linear response in r²SCAN doesn't take magnets.", "The remaining notes are on the crystal's structure and ground state.", "r²SCAN can give a metal moments that are too large, or that the real one lacks, and can choose the wrong order."], "caution": "The crystal's structure or ground state is in some doubt; see the notes after the results.", "values": {"resistivity_300K_microohm_cm": null}, "structure": {"cell": {"a": 2.531, "c": 4.39}, "sites": [["Fe", "2c", "1/3", "2/3", 0.25]], "relaxed_in": "r²SCAN", "starting_structure": "a calculated one from the Materials Project"}, "ground_state": {"method": "r²SCAN", "program": "dft", "energy_above_hull_meV_per_atom": 168, "magnetic_order": "ferromagnetic"}, "notes_on_the_results": {"notes": ["No value is given. PBEsol loses its moments, so the response would be of another state than the ground state's. Either state may be the real one.", "The remaining notes are on the crystal's structure and ground state.", "Another structure of this formula, a measured one (COD 9006587) in space group Im-3m, lies 168 meV per atom below the crystal."]}, "run_times": {"this_property": ["PBEsol single point (2 atoms, 486 k-points, spin-polarised): 5 s on 4 vCPUs (AMD EPYC).", "PBEsol relaxation, 4 runs (2 atoms): from 7 s (5,733 k-points, 5 steps) to 20 s (12,393 k-points, spin-polarised, 2 steps) on 4 vCPUs (AMD EPYC), summing to 61 s.", "Together these used 4.4 vCPU-minutes."]}}